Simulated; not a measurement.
{"formula": "MgSO4", "space_group": "Pnma", "property": "point defect", "of": {"defect": "F on O's site", "site": ["O", "4c", 0.1244, 0.25, 0.7728]}, "method": {"name": "r²SCAN supercell at one k-point, searched from several starting structures in PBEsol, corrected for its size, and set against HSE06's band edges", "program": "VASP 6.6.1, with our DFT code for the band edges and the permittivity, and pydefect 0.10.1 for the correction", "known_error": "Twenty donors' levels were 0.15 eV from measured ones on average, but the seven deeper than 0.1 eV were 0.4 off and the worst 1.4, and localised holes were up to 0.8 eV too deep; formation energies were 0.5 eV off for Schottky and Frenkel pairs, nearly all in halides, and a like calculation of neutral oxygen vacancies was 0.8 eV off."}, "notes": ["The remaining notes are on the crystal's structure and ground state.", "The gap in r²SCAN is typically 20 to 30% too narrow, by our tests."], "caution": "Some of these results are doubtful; see the notes after them.", "values": {"host_band_gap_eV": 7.84, "stable_charges": [1, 0, -1], "transition_levels": [{"charges": "+1/0", "above_valence_band_eV": null, "below_conduction_band_eV": null}, {"charges": "0/-1", "above_valence_band_eV": 4.14, "below_conduction_band_eV": 3.71, "kind": "hole localised at the defect"}], "formation_energy_with_fermi_level_at_valence_band_top_eV": {"+1": -1.63, "0": 1.35, "-1": 5.49}, "formation_energy_with_fermi_level_in_mid_gap_eV": 1.35, "growth_for_these_energies": {"favours_the_defect": "most", "chemical_potentials_from_elements_at_0_K_eV": {"F": -2.88, "O": -1.74}, "in_equilibrium_with": ["elemental S", "solid MgS₂O₇ from the Materials Project", "solid MgF₂ from the Materials Project"]}, "unpaired_electrons": {"+1": 0, "0": 1, "-1": 0}}, "structure": {"cell": {"a": 8.611, "b": 6.66, "c": 4.756}, "sites": [["Mg", "4a", 0, 0, 0], ["S", "4c", 0.1788, 0.25, 0.476], ["O", "4c", 0.1244, 0.25, 0.7728], ["O", "4c", 0.3529, 0.25, 0.4613], ["O", "8d", 0.1249, 0.0674, 0.3367]], "relaxed_in": "r²SCAN", "starting_structure": "a measured one from the Crystallography Open Database"}, "ground_state": {"method": "r²SCAN", "program": "our DFT code", "energy_above_hull_meV_per_atom": 5, "magnetic_order": "none"}, "notes_on_the_results": {"notes": ["Charges from +1 to −1 were calculated, in a supercell of 96 atoms whose images lie 10.9 Å apart. There, at one mean-value k-point, away from Γ, VASP relaxed 13 defect structures with PBEsol, and then, with r²SCAN, the best at each charge that the defect held. A relaxation stops, often at its first step in the second functional, once it is predicted to gain under 4 meV more in the first or 8 meV in the second, and that gain is counted. One that runs out of steps may have up to 50 meV left. The size correction (after Kumagai and Oba) uses a static permittivity of 6.6 to 9.5 by axis. Of three sites it is on the one that is lowest at a charge of +1, by 0.11 and 0.23 eV in PBEsol. Its other charges were started only there, and on another site its levels may differ.", "Aligned by the mean electrostatic potential, HSE06's valence-band top lies 0.87 eV below r²SCAN's, and its conduction-band bottom 0.37 eV above r²SCAN's, whose gap is 6.59 eV with the supercell's settings. Unless it is said below, a deep level stays put while those edges move, so its depth changes by that edge's shift.", "The level (+1/0) isn't settled, since if the localised hole comes out too deep, it comes out too near the valence band. The crossing (+1/−1) doesn't depend on that, and lies 3.56 eV above the valence-band top. At the level (0/−1) the hole is localised on and around one S (one with 3 O neighbours). Its energy is taken from the orbital that it empties, in the distorted cell with that orbital filled, since r²SCAN would spread it out, and moves with the valence-band top from r²SCAN to HSE06. In our tests holes that spread this far over their neighbours came out 0.2 to 0.3 eV too deep in a cell of the usual size.", "At a charge of +1, it has 1 S at 1.59 Å, where O had 1 S at 1.49 Å. At a charge of −1, it has 2 Mg at 1.89 Å, where O had 1 S at 1.49 Å (of which 1 S is now 3.14 Å away), and lies 0.4 Å off the site, and one S atom has moved 1.3 Å away from the defect's site. At a charge of 0 the defect has the localised hole. 38% of its orbital is on one S, with 57% in all on three O nearby. The S's 3 bonds to O, of 1.52 to 1.55 Å, shorten by 0.06 Å. The S moves 0.20 Å relative to those neighbours.", "The following capture's numbers are only for information, and aren't settled, since the carrier is loosely trapped, and in GaN such a one's emission came out 0.8 eV too low. At a charge of 0 the defect can capture an electron from the conduction-band bottom, which frees 3.71 eV. The atoms then move, by 2.4 amu^½ Å in mass-weighted distance, and give 1.75 eV to phonons, so the emission peaks at 1.96 eV. Of that relaxation, 0.45 eV is the correction for the cell's size, mostly for the ions' polarisation beyond it. The motion and its forces are only those within the cell. By the forces that set off that motion, the phonons' mean energy is 96 meV, and so the Huang–Rhys factor is 18. That makes the band 0.97 eV wide at half its height in the cold, and 0.99 eV at 300 K. The two states' parabolas cross 0.55 eV up, which is the classical barrier to capture without light. Any error in HSE06's gap passes into these energies.", "By this method a hole also traps itself in the perfect crystal, by 1.04 eV, so no more than the rest of its depth binds it to the defect.", "These numbers aren't settled, and are only for information. Counted from the valence-band top, the runs put the level (+1/0) at 2.98 eV.", "F₂ and O₂ are taken as no richer than at 1000 K and 1 bar, and all else is at 0 K. With the Fermi level less than 1.63 eV above the valence-band top, or less than 2.35 eV below the conduction-band bottom, its energy is below zero, so it would form until it had pushed the Fermi level back.", "The charge 0 may not be stable, since its hole moves with a band edge that may lie far beyond HSE06's. Only the nearest neighbours are listed, so longer bonds may be left out. HSE06 often makes so wide a gap too narrow, by a few tenths of an eV or, in the widest, by over 2 eV, so levels may lie further from one edge or both than is given, and one just inside the true gap may be missed. The edges' error also passes into the formation energies of charged states, and of those with a shallow or localised carrier.", "The remaining notes are on the crystal's structure and ground state.", "The crystal lies 5 meV per atom above another structure of this formula, a measured one (COD 2300128) in space group Cmcm."]}, "run_times": {"this_property": ["Our DFT code, r²SCAN single point (24 atoms, 36 k-points): 7 s on 4 vCPUs (Intel Xeon).", "Our DFT code, HSE06 single point with band energies (24 atoms, 24 k-points, bands at 2 k-points): 49 s on 16 vCPUs (Intel Xeon).", "Our DFT code, r²SCAN single point with band energies (24 atoms, 90 k-points, bands at 4 k-points): 18 s on 4 vCPUs (Intel Xeon).", "Our DFT code, r²SCAN DFPT Γ-point phonons, permittivity and Born charges with their ground state (24 atoms, 36 k-points, further k-points of its own for the field's response): 1.9 min on 4 vCPUs (Intel Xeon 6975P-C).", "pydefect, finite-size charge corrections, 19 runs: 2 to 3 s each on 4 vCPUs (AMD EPYC), summing to 43 s.", "Its runs, timed or not, include those on the perfect crystal, and any on an element, but not those behind its hull of competing phases."]}}